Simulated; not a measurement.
{"series": "Loss of NH2 from Si(NH2)ₙMe₄₋ₙ as a radical, in the gas", "what_changes": "the number of NH2 ligands, n", "about": "These values are gathered from the members' own records, and the series may have further members that aren't given here. A pair of members is compared in the methods that have both. The methods disagree on it if two put it in opposite orders, each by more than any stated margin, and it's otherwise too close to tell if one is within that margin. Signs are counted likewise. A percentage is null where the mean size is within the margin. Agreement between methods doesn't show that they're right.", "quantities": [{"quantity": "the reaction's enthalpy at 298 K, in kJ/mol", "methods_and_checks": ["Single points, in Gaussian bases, on PBE0-D3(BJ) structures, with shared vibrational and spin–orbit terms. CCSD(T) is in a triple-zeta basis, with MP2's correction to quadruple zeta. A member may never have been made. The check that follows covers only the members that are marked as within it. On 36 measured main-group bond enthalpies (nearly all to H, halogens or alkyls, and none of them to Ga or In), ωB97M-V is off by a mean of 10 kJ/mol (3.1%), and passes the marks that were set beforehand."], "members": [{"member": "SiMe3(NH2)", "ωB97M-V": 461.5, "PBE0-D3(BJ)": 434.2, "r²SCAN-D4": 425.0, "ωB97M(2)": 459.8, "CCSD(T)": 451.4}, {"member": "SiMe2(NH2)2", "ωB97M-V": 465.4, "PBE0-D3(BJ)": 438.2, "r²SCAN-D4": 428.5, "ωB97M(2)": 464.4, "CCSD(T)": 456.7}, {"member": "SiMe(NH2)3", "ωB97M-V": 474.5, "PBE0-D3(BJ)": 447.3, "r²SCAN-D4": 437.6, "ωB97M(2)": 473.9, "CCSD(T)": 466.6}, {"member": "Si(NH2)4", "ωB97M-V": 482.8, "PBE0-D3(BJ)": 455.4, "r²SCAN-D4": 445.2, "ωB97M(2)": 482.9, "CCSD(T)": 476.3}], "agreement": {"margin": 4.0, "all methods": {"on_each_member's_sign": {"agree": 4, "disagree": 0}, "on_each_pair's_order": {"agree": 5, "disagree": 0, "too_close_to_tell": 1}}, "PBE0-D3(BJ) against ωB97M-V": {"on_each_member's_sign": {"agree": 4, "disagree": 0}, "on_each_pair's_order": {"agree": 5, "disagree": 0, "too_close_to_tell": 1}, "mean_difference": -27.3, "mean_absolute_difference_as_percent_of_the_mean_size": 5.8, "mean_absolute_difference_in_changes_between_members_as_percent_of_their_mean_size": 1.0}, "r²SCAN-D4 against ωB97M-V": {"on_each_member's_sign": {"agree": 4, "disagree": 0}, "on_each_pair's_order": {"agree": 5, "disagree": 0, "too_close_to_tell": 1}, "mean_difference": -37.0, "mean_absolute_difference_as_percent_of_the_mean_size": 7.8, "mean_absolute_difference_in_changes_between_members_as_percent_of_their_mean_size": 4.5}, "ωB97M(2) against ωB97M-V": {"on_each_member's_sign": {"agree": 4, "disagree": 0}, "on_each_pair's_order": {"agree": 5, "disagree": 0, "too_close_to_tell": 1}, "mean_difference": -0.8, "mean_absolute_difference_as_percent_of_the_mean_size": 0.2, "mean_absolute_difference_in_changes_between_members_as_percent_of_their_mean_size": 7.9}, "CCSD(T) against ωB97M-V": {"on_each_member's_sign": {"agree": 4, "disagree": 0}, "on_each_pair's_order": {"agree": 5, "disagree": 0, "too_close_to_tell": 1}, "mean_difference": -8.3, "mean_absolute_difference_as_percent_of_the_mean_size": 1.8, "mean_absolute_difference_in_changes_between_members_as_percent_of_their_mean_size": 15.9}}}, {"quantity": "the length of the bond that breaks, in Å", "methods_and_checks": ["Relaxed in PBE0-D3(BJ), in the DFT code. On 33 measured gas-phase bond lengths, PBE0-D3(BJ) is off by a mean of 0.009 Å (0.5%), and passes the marks that were set beforehand."], "members": [{"member": "SiMe3(NH2)", "PBE0-D3(BJ)": 1.732}, {"member": "SiMe2(NH2)2", "PBE0-D3(BJ)": 1.721}, {"member": "SiMe(NH2)3", "PBE0-D3(BJ)": 1.723}, {"member": "Si(NH2)4", "PBE0-D3(BJ)": 1.718}]}]}